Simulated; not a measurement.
{"formula": "WNiP2", "space_group": "P6_3/mmc", "property": "phonon-limited electrical resistivity", "method": {"name": "Harmonic phonons and their coupling to the electrons by linear response in r²SCAN, without spin–orbit coupling, and then the Boltzmann equation, whose result our own script scales to the converged plasma energy", "program": "dft", "known_error": "In our tests it gave 0.35 to 1.6 times the measured resistivities of 37 compounds, and typically 0.85 times."}, "notes": ["The mesh of phonons stands for a supercell 11 Å wide. The electrons' smearing of 0.4 eV, with which the phonons were calculated, can hide a weak charge-density wave. For the sums over the Fermi surface, the phonons and their coupling were interpolated onto a much denser mesh.", "The resistivity that is given without an axis is the inverse of the conductivity's mean over directions, the mean free path is a mean too, and the plasma energy a root mean square.", "Spin–orbit coupling is left out, which may matter with W.", "In our tests on 20 superconductors, λ in r²SCAN was typically 1.5 times the value inferred from experiment."], "caution": "Some of these results are doubtful; see the notes after them.", "values": {"resistivity_300K_microohm_cm": 23, "resistivity_by_axis_300K_microohm_cm": {"a": 24, "c": 21}, "resistivity_rise_300K_percent_per_K": 0.38, "resistivity_77K_microohm_cm": 3.3, "resistivity_of_8nm_wire_along_best_of_three_axes_300K_microohm_cm": 40, "current_weighted_mean_free_path_300K_nm": 11, "drude_lifetime_300K_fs": 18, "electronic_thermal_conductivity_by_wiedemann_franz_300K_W_per_m_K": 32, "plasma_energy_eV": 3.5, "plasma_energy_by_axis_eV": {"a": 3.4, "c": 3.6}, "root_mean_square_fermi_speed_1e6_m_per_s": 0.52, "states_of_both_spins_at_fermi_level_per_eV_per_atom": 0.23, "electron_phonon_coupling_lambda": 0.28, "transport_electron_phonon_coupling": 0.27, "phonon_energy_below_which_half_of_the_transport_coupling_lies_meV": 15, "phonon_energy_below_which_half_of_the_resistivity_at_77K_lies_meV": 13}, "structure": {"cell": {"a": 3.331, "c": 11.174}, "sites": [["W", "2b", 0, 0, 0.25], ["Ni", "2a", 0, 0, 0], ["P", "4f", "1/3", "2/3", 0.1127]], "relaxed_in": "r²SCAN", "starting_structure": "a calculated one from the Materials Project"}, "ground_state": {"method": "r²SCAN", "program": "dft", "energy_above_hull_meV_per_atom": 0, "magnetic_order": "none"}, "notes_on_the_results": {"notes": ["In μΩ cm, the resistivity is 1207 times the transport coupling, λ_tr, over the square of the plasma energy in eV, times 0.93 for how fully 300 K excites the phonons, and times 0.91 for the rest: the current favours the states that scatter least, and the bands change within kT of the Fermi level. The rise with temperature and the value at 77 K are by Ziman's formula, which at 77 K lay 10 to 80% above the full Boltzmann equation in our tests.", "The wire is a square one along c, the best of three directions at right angles, whose walls scatter every electron diffusely. Wires in other directions may differ: in our two tests on cubic metals, they gave up to 7% more in NiAl, and about twice as much in ReO₃.", "The mean free path isn't scaled to the converged plasma energy, and its convergence with the mesh for the Fermi surface wasn't checked. With an eighth of the points on the mesh for the Fermi surface, the resistivity comes out 1% lower, and changes by up to 2% along single directions, and the wire's differs by 1%. The full mesh's density of states is within 3% of the converged one. The phonons' own mesh wasn't refined. At q = (0, 0, 0.5) and q = (0.5, 0, 0.5) in the reciprocal axes of the cell that is given, where a distortion would double the primitive cell, the phonons are merely interpolated, so an instability there could be missed.", "The remaining notes are on the crystal's structure and ground state.", "Learned potentials relaxed some other structures of this formula and put them higher, and DFT didn't calculate them, so one may still be lower."]}, "run_times": {"this_property": ["r²SCAN single point, 2 runs (8 atoms): 5 s (98 k-points) and 17 s (1,125 k-points) on 4 vCPUs.", "r²SCAN relaxation (8 atoms, 484 k-points, 5 steps): 6 s on 4 vCPUs (AMD EPYC).", "r²SCAN DFPT electron–phonon coupling with its ground state, Boltzmann resistivity and Eliashberg equations (8 atoms, 432 k-points, 16-point q-mesh, 8,192-point fine k- and q-mesh): 16 min on 60 vCPUs (AMD EPYC).", "Together these used 16 vCPU-hours."]}}